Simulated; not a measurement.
{"formula": "Y5Bi4P", "space_group": "I4/m", "property": "optical response and colour of a metal", "method": {"name": "r²SCAN+rVV10", "program": "dft", "known_error": "In our tests on 21 metals, its reflectance near 633 nm missed the measured one by 4 percentage points in the median, but by 19 to 28 in copper, TiN and AuAl₂, and in an earlier test by 38 in VN."}, "notes": ["The spectrum is that of independent particles, without local fields or spin–orbit coupling. The free electrons' damping isn't calculated, but taken as 0.1 eV. The transitions between bands are smeared by 0.1 eV, and their lifetimes, which would smooth peaks and dips, are left out.", "A reflectance is a flat surface's at normal incidence, and the colour is that of its mirror reflection in daylight. They and ε are means over polarisations. The film is free-standing and has that mean ε, and the sunlight is AM1.5G. The sphere is far smaller than the wavelength, and a value for a range is a mean over photon energy. The dip is the lowest clear local minimum from 390 to 750 nm, and its place is only rough.", "The lowest plasmon is taken as the first energy at which ε₁ rises through zero with an ε₂ under 2, or under 5 if that zero is sharp. The strongest peak of energy loss can lie far higher. Over 8 eV ε₁ often grazes zero, so the plasmon can be many eV wide, and another zero could have counted. Its energy hasn't been tested against measurement."], "structure": {"cell": {"a": 9.742, "c": 6.197}, "sites": [["Y", "2a", 0, 0, 0], ["Y", "8h", 0.2201, 0.4034, 0], ["Bi", "8h", 0.0933, 0.697, 0], ["P", "2b", 0, 0, 0.5]], "relaxed_in": "r²SCAN+rVV10", "starting_structure": "a calculated one from the Alexandria database"}, "values": {"unscreened_plasma_energy_of_free_electrons_eV": 2.2, "polarisation_of_plasmon_and_onset": "none, as they are those of the mean ε", "lowest_plasmon_eV": 15.09, "interband_onset_eV": null, "reflectance_percent": {"450 nm": 39, "550 nm": 40, "633 nm": 39, "650 nm": 39}, "permittivity_at_633_nm": {"ε1": 9.3, "ε2": 12}, "dip_in_reflectance": {"wavelength_nm": 430, "reflectance_percent": 39}, "interband_ε2": {"0.5 eV": 5.1, "0.75 eV": 3.1, "1 eV": 11, "1.25 eV": 15, "1.5 eV": 13, "2 eV": 12, "3 eV": 12, "5 eV": 9.9}, "colour_CIELAB": {"L*": 69, "a*": 0, "b*": 0, "C*": 1}, "sunlight_absorbed_by_an_opaque_piece_percent": 60, "daylight_through_a_10_nm_film_percent": 34, "width_of_hyperbolic_range_eV": 0.0, "absorption_of_a_small_sphere_in_water_um2_per_um3": {"400 to 700 nm": 12, "700 to 1350 nm": 4.6}, "mean_interband_ε2_from_800_to_2500_nm": 9.5}, "ground_state": {"method": "r²SCAN+rVV10", "program": "dft", "energy_above_hull_meV_per_atom": 50, "magnetic_order": "none"}, "notes_on_the_results": {"notes": ["The mean ε₁ first rises through zero at 0.53 eV, but with an ε₂ of 7.6 that is too damped to count as a plasmon. The lowest zero that is sharp, or has little loss, is the plasmon at 15.09 eV.", "Up to 8 eV, the mean ε₂ of the transitions between bands has a local peak of 15 at 1.2 eV. It is already over 1 at 0.3 eV, the lowest energy that is looked at, so no onset is given. A clear window, in which it stays under 1 just above the plasmon, is looked for only where the plasmon lies under 5 eV.", "Between 0.5 and 5 eV, a small sphere of it in water absorbs with its most prominent peak at 0.52 eV, where its cross-section for each volume is 6.3 μm² per μm³ and ε is −1.4 + 7.2i for the polarisation that absorbs most. By 5 eV that cross-section has risen further, to 53. The sphere's plasmon needs ε₁ near −3.5 and a small ε₂.", "From 4.50 eV to 4.69 eV, ε₁ is negative for one polarisation and positive for another. But to count as hyperbolic it has to be larger in size than ε₂ in both, and no such range is 0.05 eV wide. Within that stretch it comes nearest at 4.63 eV, where ε is 0.44 + 12i across c and −0.41 + 11i along c.", "The remaining notes are on the crystal's structure and ground state.", "Spin–orbit coupling takes the ground state's density of states at the Fermi level from 0.13 to 0.16 per eV per atom."]}, "run_times": {"this_property": ["r²SCAN+rVV10 single point with independent-particle optics (10 atoms, 256 k-points, 128-point k-mesh for the optics, 166 bands, k·p interpolation between the k-points): 30 s on 16 vCPUs (AMD EPYC)."]}}